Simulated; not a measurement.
{"property": "XPS core-level shifts at a defect", "host": "silicon", "formula": "Si", "space_group": "Fd-3m", "defect": "Cd on a site of Si", "symbol": "Cd_Si(-2)", "charge": -2, "series": ["Core-level shifts of the host's atoms around a guest on a site of Si in silicon"], "method": "Every value is calculated by DFT, and not measured, in the plane-wave PAW program VASP 6.6.1. The cell has 216 sites, on a lattice from r²SCAN in our DFT code, with one mean-value k-point, a cutoff of 320 eV and the PAW files Cd and Si_GW. The start is the lowest state of this charge in an earlier search of many sites, shapes and spins, in r²SCAN and HSE06. Its relaxation is in the meta-GGA r²SCAN, as a closed shell. That state's bonds, charges and core levels are used to choose at most three atoms, within 5.5 Å of the defect. On that structure, r²SCAN, the screened hybrid HSE06 and the GGA PBEsol give each one's binding energy as the difference of two total energies (ΔSCF), without and with a whole core hole. Its electron leaves the cell, the valence electrons relax, and the atoms and the other core electrons are held. The hole has no spin, and there is no spin–orbit coupling. Such an energy holds a constant of the PAW file, so only its shift is given, from a reference in the same supercell. Our own code aligns each cell with the perfect one by its far atoms' core levels, and takes out the potential of a charged defect's images, as Kumagai and Oba's point charges (Phys. Rev. B 89, 195205) in the crystal's calculated static permittivity. The warm-ups start from neutral atoms' density, which in a charged cell draws a harmless warning from VASP's mixer (BRMIX).", "definitions": "A positive shift is to a higher binding energy. It's that between two peaks of one sample, with one Fermi level, in the limit of few defects. A defect that moves the Fermi level also moves all the peaks together, which isn't counted. A charged defect's own potential is counted, with no screening by free carriers or by a nearby defect of the other sign. The initial-state part is from the Kohn–Sham core level in the ground state, and the screening part is the rest, which is negative where the electrons screen the hole better than at the reference. The final state is the one that an SCF with a closed shell reached, and there are no satellites, widths or intensities. Few atoms lie beside a dilute defect, so a shift doesn't show that its peak could be seen. A small v is a vacancy.", "lab_check": "This method missed its lab check, whose mark was a mean miss of 25%. On 36 shifts of a host's atom with one or two known bonds changed, r²SCAN's mean miss was 0.63 eV, or 56% of the measured shifts' mean size (59% in HSE06 and 52% in PBEsol). Of the 34 that were measured at 0.3 eV or more, it gave 33 the right sign and 1 almost no shift, but it gave the smaller shift of Si–H in silicon the wrong sign. All are lines of O, C, Si, Ge or As, so no metal's line was checked, and none was measured at a lone defect in a bulk crystal. They are of the same bond at a surface, at an interface or in a film, where its strain, screening and charge differ. Our shift was too large in 13 of the 14 where our defect was charged (mostly O–H), and too small in 15 of the 22 where it was neutral. On 6 shifts between two forms of a guest, mostly in heavily doped or implanted samples, r²SCAN's mean miss was 2.55 eV (89%), with every sign right. Most of that miss is from two shifts in SiO₂ between forms of opposite charge, which it made about 2.5 times too large.", "known_error": "In our tests in r²SCAN, a cell about twice as large moved 35 shifts at 16 charged defects by a mean 0.02 eV (1.5% of their mean size) and at most 0.08, and 12 shifts at 6 neutral ones by a mean 0.04 eV (6%) and at most 0.15, at a deep defect in silicon. A cutoff of 600 eV with harder PAW files for the light elements moved 20 shifts by a mean 0.01 eV (0.7%). Like atoms' core levels in the perfect cells differ by up to 0.04 eV, and mostly by under 0.01, so a shift of under 0.1 eV means little. Searching 47 defects again, with three times the random moves, found a state that was over 0.1 eV lower at 5 of their 154 stable charges (3%), all in oxides.", "notes": ["Cd's own line isn't given, as this defect is the reference for Cd's other forms in this crystal.", "With one k-point, atoms that should be alike beside a deep defect in silicon can differ in their places and shifts, and the most shifted of them is the one given. ", "In our tests on a few gas molecules, the frozen core of this PAW file for Si made Si 2p shifts about 10% larger than all-electron ΔSCF's in PySCF with bonds to F or Cl, and about 20% with bonds to O."], "lines": [{"line": "Si 2p", "atom": "Si2", "which": "the Si whose bonds the defect changes most, or one of several such, which is on or near a site of its own, 2.5 Å from the nearest part of the defect", "neighbours_in_r²SCAN": "3 Si at 2.32 Å and 1 Cd at 2.48 Å", "against": "the line of Si in the perfect crystal", "shift_eV": {"r²SCAN": -1.36, "HSE06": -1.39, "PBEsol": -1.24}, "agreement_between_methods": "The three methods agree on the sign. They span 0.15 eV, or 11% of their mean size.", "parts_in_r²SCAN_eV": {"initial_state": -1.31, "screening": -0.05}, "alignment_and_images_included_in_r²SCAN_eV": -0.43, "reference_sites_in_r²SCAN": [{"neighbours": "4 Si at 2.36 Å"}]}], "structure_in_r²SCAN": {"shape": "One Cd lies on a 4-fold site of Si, with 4 Si at 2.48 Å.", "largest_force_eV_per_Å": 0.02, "triplet_above_the_closed_shell_at_this_structure_and_k_point_eV": 0.68, "nearest_and_most_shifted_atoms": {"columns": "atom, x, y and z (Å from the defect's middle), and initial-state shift (eV; Si 2p) from its own site in the perfect crystal, or for one of the defect's own atoms from its reference", "rows": ["Cd1 0.000 0.000 0.000 –", "Si2 1.429 1.429 1.437 -1.31", "Si3 -1.436 1.428 -1.431 -1.31", "Si4 1.428 -1.438 -1.430 -1.31", "Si5 -1.433 -1.433 1.431 -1.25", "Si6 2.737 2.737 0.032 -0.63", "Si7 2.737 -0.036 -2.740 -0.63", "Si8 -0.035 2.738 -2.741 -0.63", "Si9 -0.030 -2.742 2.739 -0.63", "Si10 -2.742 -0.030 2.739 -0.63", "Si11 -2.742 -2.742 0.028 -0.63", "Si12 0.031 2.742 2.743 -0.63", "Si13 2.743 0.030 2.743 -0.63", "Si14 -2.745 2.742 -0.034 -0.63", "Si15 2.742 -2.746 -0.034 -0.63", "Si16 -2.744 0.031 -2.745 -0.63"]}, "primitive_cell_Å": ["0.0000 2.7221 -2.7221", "-2.7221 -2.7221 0.0000", "0.0000 2.7221 2.7221"], "supercell_matrix": [[-3, -6, -3], [-3, 0, 3], [-3, 0, -3]], "nearest_image_Å": 16.3}, "run_times": ["r²SCAN relaxation in VASP, with core levels and a triplet's single point (216 atoms): 700 s on 16 vCPUs (AMD EPYC).", "r²SCAN relaxation of the perfect cell in VASP, with core levels and Bader charges (216 atoms): 466 s on 16 vCPUs (AMD EPYC).", "r²SCAN single point in VASP, and its Bader charges in critic2 (216 atoms): 447 s on 16 vCPUs (Intel Xeon).", "r²SCAN single points without a core hole and with each, in VASP, from a semilocal warm-up, 2 runs (216 atoms): 488 to 769 s each on 16 vCPUs (AMD EPYC, Intel Xeon).", "HSE06 single point without a core hole, in VASP, from a semilocal warm-up, 2 runs (216 atoms): 1,149 to 1,251 s each on 16 vCPUs (AMD EPYC).", "HSE06 single point with a core hole, in VASP, from a semilocal warm-up, 2 runs (216 atoms): 870 to 1,047 s each on 16 vCPUs (AMD EPYC).", "PBEsol single points without a core hole and with each, in VASP, from a semilocal warm-up, 2 runs (216 atoms): 297 to 410 s each on 16 vCPUs (AMD EPYC, Intel Xeon).", "PBEsol single point without a core hole, in VASP, from a semilocal warm-up (216 atoms): 156 s on 16 vCPUs (AMD EPYC)."]}